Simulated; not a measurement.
{"formula": "NaBa2Ni3O6", "space_group": "C2/m", "property": "relaxed structure and formation energy", "method": {"name": "r²SCAN+U (U = 2.4 eV on Ni)", "program": "dft", "known_error": "On oxides and halides with a U in our tests, it missed measured formation enthalpies by 0.03 eV per atom and volumes by 1% on average. Its competing phases and elements may have used any of our builds. Put on one zero, their energies agreed within 0.13 meV per atom in nine of ten, but about one magnetic run in fifty ended in another state."}, "notes": ["A learned potential took the relaxation's first steps, and DFT finished it. No distortion of lower symmetry was looked for, except any that an order of spins or orbitals brings, so the crystal may be unstable against one.", "The hull is built from a list of measured and predicted phases of these elements, in the same method. Most of those were relaxed by a learned potential and then loosely by DFT, which in a few left the potential's cell as it was.", "The energies of the metals with a U, and of O₂, F₂ and Cl₂, each have a shift that is fitted to measured formation enthalpies.", "A label such as Ba1 counts that element's sites, in the structure's order.", "The formation energy is relative to bcc Na, bcc Ba, Ni's fitted energy and O₂'s fitted energy.", "In our tests on oxides, the gap in r²SCAN with a U missed measured ones by 0.5 eV on average, and was about as often too wide as too narrow.", "r²SCAN+U can choose the wrong magnetic order, or give one to a crystal that really has none.", "With a U, an order of the d orbitals can distort a crystal far more than it really does."], "caution": "Some of these results are doubtful; see the notes after them.", "structure": {"cell": {"a": 8.275, "b": 11.229, "c": 8.228, "beta": 119.15}, "sites": [["Na", "4i", 0.1781, 0, 0.3458], ["Ba", "4g", 0, 0.2717, 0], ["Ba", "4h", 0, 0.2515, 0.5], ["Ni", "4i", 0.1926, 0, 0.9942], ["Ni", "4i", 0.2002, 0, 0.7126], ["Ni", "4i", 0.4959, 0, 0.2865], ["O", "8j", 0.0993, 0.1112, 0.8054], ["O", "8j", 0.1864, 0.388, 0.3666], ["O", "8j", 0.1969, 0.3899, 0.8179]], "relaxed_in": "r²SCAN+U (U = 2.4 eV on Ni)", "before_relaxation": {"source": "a measured one from the Crystallography Open Database", "space_group": "Fmmm", "cell": {"a": 8.31, "b": 11.22, "c": 14.397}, "sites": [["Na", "8i", 0, 0, 0.17], ["Ba", "8f", 0.25, 0.25, 0.25], ["Ba", "8h", 0, 0.2689, 0], ["Ni", "8g", 0.2009, 0, 0], ["Ni", "16n", 0.149, 0, 0.3552], ["O", "16m", 0, 0.113, 0.315], ["O", "32p", 0.209, 0.112, 0.0945]]}}, "values": {"formation_energy_eV_per_atom": -1.804, "energy_above_hull_meV_per_atom": 5, "band_gap_eV": 0.75, "gap_is_direct": false, "least_direct_gap_eV": 0.78, "density_g_per_cm3": 5.67, "volume_Å3_per_atom": 13.91, "magnetic_order": "ferromagnetic", "kind_of_order_is_decided_in_this_method": false, "net_moment_μB_per_formula_unit": 1.0, "dimensions_of_bonding": 3, "is_polar": false, "nearest_neighbours_Å": {"Ni–O": 1.84, "Na–O": 2.37, "Ba–O": 2.73}, "neighbours": {"Na": "6 O (2 at 2.37, 2 at 2.40 and 2 at 2.42 Å) [distorted NaO₆ trigonal prism]", "Ba1": "10 O at 2.79 to 3.18 Å", "Ba2": "8 O at 2.73 to 2.79 Å", "Ni1, Ni2 and Ni3": "4 O at 1.84 to 1.87 Å and 2 Ni at 2.35 to 2.51 Å [NiO₄ square, angles 83 to 96°]", "O1": "2 Ni at 1.84 and 1.86 Å (79° apart), 1 Na at 2.37 Å and 3 Ba (1 at 2.73, 1 at 2.79 and 1 at 3.18 Å)", "O2 and O3": "2 Ni at 1.84 to 1.87 Å (85° apart), 1 Na at 2.40 to 2.42 Å and 3 Ba at 2.75 to 3.01 Å"}, "shortest_distances_of_other_pairs_Å": {"Na–Ni": 2.9, "Ba–Ni": 3.29, "Na–Ba": 3.63}, "lowest_mixture_of_other_formulas": [{"formula": "BaO", "space_group": "Fm-3m", "share_of_atoms": 0.333, "formation_energy_eV_per_atom": -2.833, "structure_is_from": "the Materials Project"}, {"formula": "NiO", "space_group": "Fm-3m", "share_of_atoms": 0.333, "formation_energy_eV_per_atom": -1.234, "structure_is_from": "the Materials Project"}, {"formula": "NaNiO2", "space_group": "C2/m", "share_of_atoms": 0.333, "formation_energy_eV_per_atom": -1.359, "structure_is_from": "the Materials Project"}], "energy_above_that_mixture_meV_per_atom": 5}, "measured": ["Measured at an unlisted temperature, in space group Fmmm: a = 8.310 Å, b = 11.220 Å and c = 14.397 Å (Strunk and Müller-Buschbaum, Zeitschrift für anorganische und allgemeine Chemie, 1993; COD 2002617). The relaxed volume is 0.5% smaller. The relaxed crystal is less symmetric than the measured one: its cell's shape differs by strains of up to 1.0%, and its atoms are displaced by up to 0.11 Å.", "Measured on Ba2NaNi3O6 (Fmmm): volume 13.98 Å³/atom (diffraction)."], "notes_on_the_results": {"notes": ["Another state ties with parallel spins, which are shown by convention.", "The crystal's relaxation began in space group Fmmm with 24 atoms in the primitive cell, and didn't keep that symmetry.", "Through its 6 O, Na shares edges with 6 Ba and 6 Ni, and corners with 6 Ba. Through its 10 O, Ba1 shares faces with 6 Ba, edges with 2 Na and 8 Ni, and corners with 6 Na and 4 Ni. Through its 8 O, Ba2 shares faces with 4 Ba, edges with 4 Na, 2 Ba and 4 Ni, and corners with 8 Ni. Through its 4 O, each Ni shares edges with 2 Na, 4 Ba and 2 Ni, and corners with 4 Ba.", "No other structure of this formula was found to lie lower.", "The magnetic order is undecided, since the lowest states are too close to rank with confidence.", "The gap depends on the order: in r²SCAN+U and on the same k-points, another state, with opposed spins and no net moment, has a gap that is 0.08 eV wider.", "Occupations of the d shells' natural orbitals, out of 1 for each spin, with U = 2.4 eV on Ni: Ni1, majority 1.00 × 2, 0.99, 0.96, 0.58 and minority 1.00, 0.99, 0.96, 0.45, 0.37; Ni3, 0.99 × 2, 0.98, 0.91, 0.39 in both spins; Ni2, majority 1.00, 0.99 × 2, 0.93, 0.44 and minority 1.00, 0.99, 0.96, 0.80, 0.41.", "The electrons with a U may settle in several states, and this is the lowest that a search found in this cell. The orbitals with a U have less symmetry than the starting structure, and the atoms were free to follow.", "The band gap is indirect, from a point near k = (0.68, 0, −0.29) to a point near k = (0.17, 0, 0.17). Both edges of the gap belong to the minority spin. The least direct gap within one spin lies at a point near k = (0.34, 0, 0.26). Here k is in the reciprocal axes of the conventional cell."]}, "run_times": {"relaxation_and_ground_state": ["r²SCAN+U single point, 6 runs (24 atoms): from 14 s (16 k-points, spin-polarised, light settings) to 39 s (32 k-points, spin-polarised) on 4 vCPUs (AMD EPYC), summing to 2.5 min.", "r²SCAN+U single point, 26 runs (spin-polarised): from 14 s (24 atoms, 63 k-points, light settings) to 1.8 min (48 atoms, 80 k-points) on 16 vCPUs (AMD EPYC), summing to 17 min.", "r²SCAN+U search for the lowest filling of the orbitals, 4 runs (24 atoms, 9 k-points, spin-polarised, light settings): 19 s to 18 min each on 4 vCPUs (AMD EPYC), summing to 28 min.", "r²SCAN+U relaxation, 12 runs (24 atoms, spin-polarised): from 25 s (128 k-points, 2 steps) to 6.3 min (5×5×5 k-mesh, 12 steps) on 16 vCPUs (AMD EPYC), summing to 22 min.", "r²SCAN+U single point, 2 runs (24 atoms, 30 k-points, spin-polarised): 8.9 to 9.2 min each on 16 vCPUs (AMD EPYC).", "r²SCAN+U single point with band energies, 2 runs (24 atoms, 160 k-points, spin-polarised): 57 s (bands at 60 k-points) and 84 s (bands at 129 k-points) on 16 vCPUs (AMD EPYC).", "Together these used 18 vCPU-hours."]}}